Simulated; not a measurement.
{"material": "amorphous SiO₂/largely crystalline HfO₂ with an oxide layer of Ta, at 10.9×10¹⁴ cations/cm²", "family": "thinner and thicker dipole layers between amorphous silica and largely crystalline hafnia", "design": {"dopant": "Ta", "codopant": null, "share": 50, "cations": 12}, "added_cations_1e14_per_cm2": {"Ta": 10.88}, "method": "Learned potentials made this structure. NEP89 quenched the two films, and PET-MAD relaxed them, and then, with every mass set to 25 u, melted the middle of the stack at 5000 K, held it at 3200 K for 4.5 ps, cooled it to 1400 K in 9 ps and then to 100 K, and relaxed it. r²SCAN at 500 eV (PAW, Γ point, dipole correction) then relaxed it for up to 12 steps, towards 0.12 eV/Å. Atoms tagged 0 stayed where the potentials put them, and those tagged 2 moved as one body. The undoped stacks' and crystalline oxides' values were calculated beforehand in the DFT code, with the same PAW files. A threshold shift is the vacuum step of a blank, which is the same stack with a layer of HfO₂, less this stack's. The blank's layer has as many cations as this one. What HSE06 adds to the blank is taken from a blank with eight. No cell was tested for whether bonds still join the silica to the hafnia.", "check_against_measurements": "At this dose the method failed its check. With La, Al and Y, mean shifts from the blank were 0.37 V off, where predicting no shift gives 0.29, though the three came out in the measured order. From the stack with no layer, which wasn't the check's zero, they were 0.20 V off. The measured values were interpolated or scaled from other doses, and the other elements and quantities are unchecked at this one. Measured with Ta alone, in other stacks: about +0.1 V from a cap of unknown dose (Sato et al., VLSI Symposium 2008).", "limits": "There is no silicon channel, gate metal or fixed charge, and the layer was put at the interface by hand. The potentials have no explicit long-range electrostatics. PET-MAD's energies favour large dipoles more than r²SCAN's do, so it probably exaggerates differences between layers. The slab's free faces can set its gap. The melt's height is fixed by an assumed volume for each oxide, which the added thickness mostly repeats.", "note": "This is one small glass. Its step scatters from glass to glass by 0.6 to 1.2 V, depending on the layer, so only the mean of many is a prediction. A state's shares are as the DFT code divides it among the atoms, and another division would give other shares.", "zero_of_the_shifts": "The blank only adds HfO₂ to HfO₂, which should shift nothing, yet its vacuum step lies 0.41 ± 0.05 V from that of the stack with no layer, for an unknown cause. So the zero of these shifts is unsure by about that much, and those from the blank were mostly more negative than the measured ones. This layer's mean shift is negative from the blank and positive from the stack with no layer, so the calculation doesn't show which way it moves a threshold.", "threshold_shift_of_all_cells_V": {"mean": -0.365, "standard_error": 0.061, "cells": 128, "mean_from_the_stack_with_no_layer": 0.045}, "r2SCAN": {"vacuum_step_hafnia_less_silica_eV": -1.587, "slab_gap_eV": 3.639, "highest_filled_state_shares": {"O": 0.95, "Si": 0.0, "Hf": 0.04, "Ta": 0.0}, "lowest_empty_state_shares": {"O": 0.36, "Si": 0.0, "Hf": 0.03, "Ta": 0.61}, "threshold_shift_V": -0.217, "largest_force_left_eV_per_angstrom": 0.082, "dopants": {"Ta": {"effective_coordination_number": 4.98, "oxygen_bond_angstrom": 1.933, "share_of_its_oxygens_on_Si": 0.07, "share_of_its_oxygens_on_Hf": 0.62}}, "Si_O_Si_bridges": 46, "oxygens_on_one_Si": 4, "O_O_bonds": 0}, "structure_from_the_learned_potentials": {"cell_angstrom": [10.5, 10.5, 31.0], "elements": "O O Si O O O O O O Si Si O Si Si Si O O O Si O O O Si O O O Si Si O O Si O O O Si O Si O O Si O O O O O Si O Si O Si Si O O Si Si Si O O O O O Si O O O O Si Si O O O O Hf Hf O Hf O O Hf O Hf O O Hf Hf O Hf O Hf O O O O O O Hf O O O O O Hf O Hf O O Hf Hf O O Hf O O O O O O O O O Hf O O O O Hf O O Hf Hf Hf O O Hf O Hf Hf O O O O O Hf O Ta O O O O O O O O Ta O O O O O Ta Ta Ta O O Ta O O O O O O Ta O O O Ta Ta O O O O O Ta O Ta Ta", "tags": "100001000111110101000100000111101001000111011101100111001001000100101010111212121111222121222211111122111121212122212122121122121111222222221122111111111111111111111111111111111111111111", "positions_angstrom": [[5.231, 4.588, 9.969], [2.27, 1.735, 8.21], [4.449, 5.534, 6.012], [8.019, 7.15, 5.02], [8.524, 3.012, 6.244], [10.095, 5.401, 10.176], [5.318, 6.712, 5.271], [0.569, 9.319, 8.46], [6.514, 10.289, 7.51], [2.78, 0.728, 9.384], [2.212, 8.213, 11.662], [5.702, 8.392, 9.336], [0.776, 1.531, 11.466], [2.727, 0.433, 13.227], [6.81, 8.898, 8.327], [0.348, 2.896, 10.704], [5.598, 1.404, 5.647], [8.318, 9.062, 8.964], [6.651, 0.181, 5.912], [6.735, 7.722, 7.217], [9.37, 0.597, 7.663], [4.279, 0.657, 12.817], [8.494, 4.187, 7.357], [1.124, 5.967, 8.135], [9.398, 8.479, 6.71], [2.342, 7.92, 6.988], [1.857, 1.486, 6.622], [9.718, 3.816, 9.993], [4.114, 1.072, 10.224], [2.712, 0.496, 14.824], [7.254, 3.067, 11.832], [7.057, 4.287, 8.057], [4.011, 4.968, 12.323], [2.818, 5.676, 5.918], [5.484, 4.293, 8.402], [1.946, 1.719, 12.581], [4.62, 2.615, 6.145], [8.17, 0.663, 5.475], [8.886, 5.684, 6.94], [5.226, 8.324, 10.853], [2.037, 9.555, 12.591], [5.672, 6.871, 11.452], [1.88, 10.378, 6.39], [3.623, 8.396, 10.905], [1.476, 4.656, 13.251], [1.003, 6.147, 9.794], [4.791, 5.529, 7.607], [2.47, 5.437, 12.23], [1.476, 1.343, 17.123], [1.972, 9.331, 7.623], [1.638, 6.504, 6.669], [8.305, 3.411, 10.66], [4.345, 10.153, 16.989], [5.347, 5.265, 11.449], [9.27, 1.555, 6.34], [6.573, 7.714, 5.598], [1.151, 7.657, 10.492], [0.367, 1.914, 6.063], [4.869, 4.063, 5.412], [6.242, 1.878, 11.404], [4.868, 2.918, 7.746], [9.285, 6.987, 6.058], [3.149, 9.836, 8.615], [6.52, 4.457, 12.209], [9.59, 3.572, 8.385], [6.321, 9.27, 5.125], [5.132, 0.711, 11.451], [9.541, 9.507, 7.966], [1.483, 0.576, 10.358], [3.066, 2.214, 5.825], [2.122, 5.3, 10.637], [0.346, 6.641, 5.667], [5.027, 4.496, 21.794], [8.386, 4.306, 21.916], [10.132, 0.37, 22.232], [3.139, 0.715, 24.443], [6.594, 3.02, 22.308], [8.389, 9.806, 23.964], [4.892, 9.509, 21.916], [6.637, 7.401, 25.978], [10.127, 1.629, 20.523], [4.53, 6.506, 15.647], [5.039, 5.908, 20.239], [3.411, 1.399, 16.45], [10.138, 5.962, 24.454], [3.135, 4.588, 25.928], [8.392, 3.298, 25.551], [3.068, 6.705, 18.417], [4.89, 8.549, 25.548], [3.21, 8.344, 22.143], [1.39, 7.078, 24.162], [4.887, 1.833, 24.158], [4.889, 7.08, 24.16], [3.136, 9.839, 25.911], [6.544, 8.453, 21.867], [8.299, 9.379, 21.905], [1.354, 7.824, 20.418], [10.359, 6.369, 18.215], [8.339, 2.71, 20.538], [10.034, 8.283, 22.085], [10.137, 7.4, 25.977], [3.139, 5.962, 24.454], [3.045, 0.415, 22.272], [1.432, 4.202, 21.833], [2.762, 3.386, 15.597], [5.313, 4.806, 17.401], [6.638, 5.965, 24.452], [6.626, 5.163, 19.049], [10.142, 2.148, 25.971], [10.455, 4.349, 16.426], [8.389, 8.552, 25.549], [8.358, 5.497, 20.208], [8.394, 4.557, 23.972], [1.393, 1.832, 24.152], [1.384, 9.804, 23.964], [6.697, 5.549, 22.383], [6.641, 9.844, 25.92], [4.951, 0.731, 20.648], [4.894, 9.805, 23.965], [10.143, 4.59, 25.929], [1.336, 9.347, 21.877], [3.139, 2.145, 25.978], [2.279, 4.036, 18.047], [10.095, 5.671, 22.28], [4.884, 4.554, 23.972], [4.888, 3.298, 25.553], [10.118, 2.932, 18.842], [6.639, 4.591, 25.922], [3.296, 7.103, 20.378], [3.433, 5.422, 17.046], [10.045, 6.845, 20.53], [3.103, 5.626, 22.074], [8.387, 7.081, 24.16], [10.141, 0.713, 24.445], [6.639, 2.151, 25.974], [1.389, 8.548, 25.549], [6.639, 0.715, 24.446], [3.141, 7.398, 25.98], [10.138, 9.842, 25.92], [8.39, 1.832, 24.158], [0.902, 5.203, 20.151], [1.426, 0.207, 20.332], [1.391, 3.297, 25.55], [1.389, 4.553, 23.969], [8.399, 8.946, 15.423], [10.02, 0.914, 12.3], [7.426, 9.876, 16.697], [5.79, 3.449, 20.072], [8.772, 8.392, 19.894], [3.436, 3.062, 21.67], [10.043, 10.463, 15.424], [8.193, 1.918, 15.665], [7.104, 6.574, 17.621], [0.484, 7.284, 16.662], [6.691, 0.47, 22.357], [6.363, 8.877, 18.861], [7.159, 7.583, 14.987], [1.461, 2.64, 20.438], [1.72, 6.052, 15.913], [6.309, 6.188, 15.98], [9.125, 1.28, 13.993], [0.357, 10.424, 17.105], [0.131, 2.459, 14.476], [5.235, 2.226, 16.297], [0.498, 4.389, 18.327], [2.321, 6.982, 12.704], [9.887, 7.56, 15.191], [7.575, 3.676, 17.998], [8.164, 0.262, 20.405], [6.957, 4.541, 15.276], [1.477, 8.858, 17.025], [6.912, 3.016, 16.42], [9.419, 8.732, 17.314], [5.823, 9.724, 11.438], [4.087, 9.0, 19.924], [8.052, 9.679, 18.619], [5.013, 10.257, 18.693], [3.574, 1.318, 18.748], [8.146, 10.097, 13.941], [9.751, 0.418, 18.554], [8.008, 2.532, 13.149], [10.184, 3.134, 22.042], [1.124, 3.929, 14.975], [6.593, 0.91, 18.697], [6.707, 1.795, 20.821], [2.958, 1.467, 20.593]]}, "structure_after_r2SCAN": {"cell_angstrom": [10.5, 10.5, 31.0], "elements": "O O Si O O O O O O Si Si O Si Si Si O O O Si O O O Si O O O Si Si O O Si O O O Si O Si O O Si O O O O O Si O Si O Si Si O O Si Si Si O O O O O Si O O O O Si Si O O O O Hf Hf O Hf O O Hf O Hf O O Hf Hf O Hf O Hf O O O O O O Hf O O O O O Hf O Hf O O Hf Hf O O Hf O O O O O O O O O Hf O O O O Hf O O Hf Hf Hf O O Hf O Hf Hf O O O O O Hf O Ta O O O O O O O O Ta O O O O O Ta Ta Ta O O Ta O O O O O O Ta O O O Ta Ta O O O O O Ta O Ta Ta", "tags": "100001000111110101000100000111101001000111011101100111001001000100101010111212121111222121222211111122111121212122212122121122121111222222221122111111111111111111111111111111111111111111", "positions_angstrom": [[5.224, 4.542, 9.969], [2.27, 1.735, 8.21], [4.449, 5.534, 6.012], [8.019, 7.15, 5.02], [8.524, 3.012, 6.244], [10.08, 5.363, 10.186], [5.318, 6.712, 5.271], [0.569, 9.319, 8.46], [6.514, 10.289, 7.51], [2.773, 0.722, 9.38], [2.202, 8.122, 11.621], [5.721, 8.385, 9.347], [0.738, 1.459, 11.44], [2.706, 0.356, 13.188], [6.81, 8.898, 8.327], [0.292, 2.845, 10.728], [5.598, 1.404, 5.647], [8.318, 9.062, 8.96], [6.651, 0.181, 5.912], [6.735, 7.722, 7.217], [9.37, 0.597, 7.663], [4.259, 0.672, 12.839], [8.494, 4.187, 7.357], [1.124, 5.967, 8.135], [9.398, 8.479, 6.71], [2.342, 7.92, 6.988], [1.857, 1.486, 6.622], [9.691, 3.783, 9.997], [4.091, 1.045, 10.245], [2.623, 0.311, 14.781], [7.248, 2.98, 11.809], [7.057, 4.287, 8.057], [3.995, 4.928, 12.312], [2.818, 5.676, 5.918], [5.484, 4.293, 8.402], [1.907, 1.643, 12.562], [4.62, 2.615, 6.145], [8.17, 0.663, 5.475], [8.886, 5.684, 6.94], [5.211, 8.242, 10.848], [2.076, 9.49, 12.496], [5.704, 6.797, 11.441], [1.88, 10.378, 6.39], [3.609, 8.214, 10.844], [1.46, 4.511, 13.171], [0.983, 6.103, 9.783], [4.791, 5.529, 7.607], [2.443, 5.359, 12.198], [1.384, 1.05, 17.093], [1.972, 9.331, 7.623], [1.638, 6.504, 6.669], [8.258, 3.389, 10.623], [4.226, 9.82, 16.876], [5.348, 5.197, 11.456], [9.27, 1.555, 6.34], [6.573, 7.714, 5.598], [1.114, 7.607, 10.47], [0.367, 1.914, 6.063], [4.869, 4.063, 5.412], [6.246, 1.786, 11.372], [4.868, 2.918, 7.746], [9.285, 6.987, 6.058], [3.149, 9.836, 8.615], [6.49, 4.35, 12.224], [9.59, 3.572, 8.385], [6.321, 9.27, 5.125], [5.102, 0.658, 11.466], [9.541, 9.507, 7.966], [1.463, 0.55, 10.318], [3.066, 2.214, 5.825], [2.111, 5.244, 10.6], [0.346, 6.641, 5.667], [4.895, 3.986, 21.682], [8.267, 3.797, 21.799], [10.023, -0.146, 22.098], [3.011, 0.156, 24.33], [6.451, 2.493, 22.207], [8.261, 9.248, 23.851], [4.775, 8.968, 21.795], [6.51, 6.843, 25.864], [10.012, 1.18, 20.403], [4.507, 6.265, 15.669], [4.869, 5.404, 20.107], [3.337, 1.116, 16.438], [10.01, 5.404, 24.341], [3.007, 4.03, 25.815], [8.264, 2.739, 25.437], [2.872, 6.267, 18.281], [4.762, 7.991, 25.435], [3.087, 7.824, 22.006], [1.262, 6.52, 24.049], [4.759, 1.275, 24.044], [4.761, 6.522, 24.046], [3.009, 9.28, 25.798], [6.427, 7.929, 21.695], [8.174, 8.868, 21.78], [1.215, 7.39, 20.294], [10.302, 5.98, 18.13], [8.212, 2.204, 20.436], [9.9, 7.765, 21.985], [10.009, 6.842, 25.864], [3.011, 5.403, 24.341], [2.901, -0.114, 22.161], [1.306, 3.713, 21.736], [2.739, 3.154, 15.508], [5.255, 4.392, 17.265], [6.51, 5.406, 24.338], [6.511, 4.699, 18.959], [10.015, 1.59, 25.858], [10.442, 4.008, 16.341], [8.261, 7.994, 25.436], [8.254, 5.011, 20.111], [8.266, 3.998, 23.858], [1.265, 1.274, 24.039], [1.256, 9.246, 23.851], [6.568, 5.024, 22.255], [6.513, 9.286, 25.807], [4.816, 0.199, 20.558], [4.766, 9.247, 23.852], [10.016, 4.032, 25.815], [1.197, 8.866, 21.749], [3.011, 1.586, 25.864], [2.268, 3.61, 17.966], [9.988, 5.145, 22.163], [4.756, 3.996, 23.858], [4.76, 2.739, 25.439], [10.041, 2.611, 18.795], [6.511, 4.033, 25.809], [3.129, 6.589, 20.263], [3.373, 5.038, 16.894], [9.925, 6.371, 20.42], [2.978, 5.11, 21.997], [8.259, 6.523, 24.047], [10.013, 0.155, 24.331], [6.511, 1.593, 25.86], [1.261, 7.99, 25.435], [6.511, 0.157, 24.332], [3.013, 6.84, 25.867], [10.01, 9.284, 25.806], [8.262, 1.274, 24.044], [0.889, 4.793, 20.064], [1.316, -0.272, 20.18], [1.264, 2.739, 25.437], [1.261, 3.995, 23.856], [8.428, 8.669, 15.298], [10.003, 0.74, 12.21], [7.45, 9.598, 16.568], [5.676, 2.97, 19.975], [8.674, 7.936, 19.765], [3.322, 2.549, 21.592], [10.019, 10.221, 15.367], [8.085, 1.638, 15.527], [7.065, 6.147, 17.603], [0.476, 6.962, 16.623], [6.573, -0.065, 22.242], [6.273, 8.442, 18.599], [7.184, 7.276, 14.96], [1.345, 2.16, 20.368], [1.674, 5.719, 15.787], [6.292, 5.902, 15.935], [9.095, 1.058, 13.907], [0.291, 10.116, 17.06], [0.095, 2.207, 14.409], [5.159, 1.875, 16.166], [0.486, 4.006, 18.229], [2.26, 6.899, 12.681], [9.937, 7.302, 15.115], [7.474, 3.226, 17.921], [8.033, -0.23, 20.301], [6.911, 4.274, 15.177], [1.422, 8.552, 17.008], [6.803, 2.726, 16.296], [9.376, 8.38, 17.23], [5.729, 9.647, 11.489], [4.017, 8.454, 19.788], [7.967, 9.256, 18.504], [4.887, 9.789, 18.586], [3.484, 0.906, 18.678], [8.18, 9.831, 13.816], [9.602, 0.09, 18.454], [8.049, 2.392, 13.073], [10.056, 2.633, 21.937], [1.106, 3.692, 14.86], [6.437, 0.473, 18.641], [6.58, 1.282, 20.712], [2.839, 0.978, 20.509]]}, "run_times": ["melt and quench of 2 cells with the learned potential PET-MAD, 64 runs (186 atoms): 2,757 to 5,511 s each on 4 vCPUs (AMD EPYC, Intel Xeon).", "r²SCAN relaxation, 128 runs (186 atoms): 140 to 1,916 s each on 16 vCPUs (AMD EPYC, Intel Xeon).", "HSE06 single point, 4 runs (186 atoms): 699 to 1,373 s each on 16 vCPUs (AMD EPYC, Intel Xeon)."]}